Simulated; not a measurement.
{"formula": "Sr2Ga5Sn", "space_group": "Cmcm", "property": "Bader charges", "method": {"name": "r²SCAN, with Bader's analysis of the density", "program": "our DFT code", "known_error": "In our tests on over 100 crystals, our DFT code's and VASP's mean charges of an element differed by 0.01 e in the median, and by about 0.3 e at most, in perchlorates, where our DFT code's match a calculation with all the electrons."}, "notes": ["Sites are numbered by element in the order of the structure's list, and are given only where an element's atoms differ by 0.05 e or more.", "A Bader charge is not an oxidation state: in a salt it's usually smaller, and in an alloy it also counts how the atoms share the space.", "Our own script averages the atoms' charges, and gives any maximum of the density on a bond between two like atoms of a non-metal or metalloid to those atoms.", "Electrons between the atoms, as in an electride, count as an atom's unless the density has a maximum there.", "The values leave out spin–orbit coupling."], "caution": "The crystal's structure or ground state is in some doubt; see the notes after the results.", "structure": {"cell": {"a": 4.496, "b": 18.818, "c": 9.049}, "sites": [["Sr", "4a", 0, 0, 0], ["Sr", "4c", 0, 0.2081, 0.25], ["Ga", "4c", 0, 0.4219, 0.25], ["Ga", "8f", 0, 0.1782, 0.612], ["Ga", "8f", 0, 0.3535, 0.4999], ["Sn", "4c", 0, 0.5679, 0.25]], "relaxed_in": "r²SCAN", "starting_structure": "a calculated one from the Alexandria database"}, "values": {"mean_charges_e": {"Sr": 1.36, "Ga": -0.36, "Sn": -0.93}, "charges_of_unlike_sites_e": {"Ga1": -0.34, "Ga2": -0.32, "Ga3": -0.41}, "mean_basin_volumes_Å3": {"Sr": 19.9, "Ga": 23.2, "Sn": 35.7}}, "ground_state": {"method": "r²SCAN", "program": "our DFT code", "energy_above_hull_meV_per_atom": 62, "magnetic_order": "none"}, "notes_on_the_results": {"notes": ["The remaining notes are on the crystal's structure and ground state.", "The crystal's relaxation moved far from the starting structure."]}, "run_times": {"this_property": ["Our DFT code, r²SCAN single point with Bader charges (16 atoms, 270 k-points): 13 s on 16 vCPUs (AMD EPYC)."]}}